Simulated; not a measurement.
{"formula": "CaW2O(PO4)2", "space_group": "Pnma", "property": "orbital make-up of the electronic states", "method": {"name": "r²SCAN+U (U = 3 eV on W), with Löwdin's projections of the states", "program": "our DFT code", "known_error": "In our tests on eleven compounds of Cr to Ni, VASP's U, which acts on other orbitals than our DFT code's, gave the d states 1 to 9 points more of the valence edge, in one made the lowest empty state another band's, and moved the d states' centre up by up to 0.4 eV and the anion's p down by up to 0.6 in the five where those were compared, while another choice of orbitals often changes a share by 10 to 60% of itself."}, "notes": ["Our DFT code projects the states on free atoms' orbitals, made orthogonal by Löwdin's method, and our own script averages over energy, so counts and shares are approximate.", "A shell's centre is the mean energy of the middle 80% of its filled states, over all its element's atoms, and its marks are the means around their 10% and 90% points. Its count includes its share of the bonds, so a formally empty shell has one too.", "What a shell has below the lowest energy that is counted, as in the 2s bands of N, O and F, is left out, so its count can be short.", "Energies are from the valence-band top, and states are counted down to −12 eV. A shell may have gaps between its marks, so its centre is a mean and needn't be a level. Weight in a distant band can pull a mark far out, and the centre too.", "The U lowers the filled states of the shell that it acts on and raises the empty ones, so these figures depend on its size.", "The shares of the highest filled and the lowest empty state are means over any states that are degenerate with them. Those within 0.3 eV can differ, since a flatter band nearby can outweigh that state.", "The empty d shell of Ca is projected on for the shares, and not for the counts.", "The d shell of Ca is wide enough to take in part of the neighbours' states, so its weight in the filled states can be too high.", "These states are calculated without spin–orbit coupling, which would split W 5d.", "The remaining notes are on the crystal's structure and ground state.", "A non-collinear magnetic order, of which none was calculated, may be lower.", "The gap in r²SCAN+U may be too narrow, but a U on Mo or W can also open a gap in a crystal that is really a metal.", "The magnetic orders were compared without spin–orbit coupling, which is strong on W, and can change which is lowest.", "r²SCAN+U can choose the wrong magnetic order, or give one to a crystal that really has none."], "caution": "Some of these results are doubtful; see the notes after them.", "values": {"filled_shells": {"W 5d": {"electrons_per_atom": 3.9, "centre_eV": -2.94, "lower_mark_eV": -7.5, "upper_mark_eV": -0.4}, "P 3p": {"electrons_per_atom": 1.0, "centre_eV": -7.74, "lower_mark_eV": -8.7, "upper_mark_eV": -4.9}, "O 2p": {"electrons_per_atom": 5.1, "centre_eV": -5.39, "lower_mark_eV": -8.7, "upper_mark_eV": -3.1}}, "shares_within_0.3_eV_of_the_valence_band_top_percent": {"W 5d": 60, "O 2p": 34, "Ca 3d": 1, "the rest": 5}, "shares_within_0.3_eV_of_the_conduction_band_bottom_percent": {"W 5d": 25, "Ca 3d": 4, "O 2p": 4, "P 3p": 2, "the rest": 65}, "shares_of_the_highest_filled_state_percent": {"W 5d": 61, "O 2p": 33, "Ca 3d": 1, "the rest": 5}, "shares_of_the_lowest_empty_state_percent": {"W 5d": 17, "Ca 3d": 4, "O 2p": 2, "P 3p": 2, "the rest": 76}}, "structure": {"cell": {"a": 14.974, "b": 6.677, "c": 7.158}, "sites": [["Ca", "4c", 0.2173, 0.25, 0.0948], ["W", "4a", 0, 0, 0], ["W", "4c", 0.1232, 0.25, 0.6316], ["P", "4c", 0.309, 0.25, 0.593], ["P", "4c", 0.4252, 0.25, 0.1218], ["O", "4c", 0.0659, 0.25, 0.8898], ["O", "4c", 0.2389, 0.25, 0.4324], ["O", "4c", 0.2499, 0.25, 0.7704], ["O", "4c", 0.4783, 0.25, 0.3115], ["O", "4c", 0.4901, 0.25, 0.9621], ["O", "8d", 0.1343, 0.5588, 0.0905], ["O", "8d", 0.1381, 0.5687, 0.6206]], "relaxed_in": "r²SCAN+U (U = 3 eV on W)", "starting_structure": "a calculated one from the Materials Project"}, "ground_state": {"method": "r²SCAN+U", "program": "our DFT code", "energy_above_hull_meV_per_atom": 60, "magnetic_order": "antiferromagnetic"}, "notes_on_the_results": {"notes": ["The rest of the states lies in shells that aren't named, such as most elements' outer s, or in no orbital, as between the atoms. At the conduction-band bottom it is so large that the named shells are a poor description. Most metals' empty p shells aren't projected on, so their neighbours' counts and shares take in part of that weight.", "The remaining notes are on the crystal's structure and ground state.", "The lowest calculated mixture of competing phases rests on the fitted energy of W, with which that metal's compounds are usually off by 0.1 eV for each of its atoms, and seldom by over 0.3. Alloys and other metal-rich compounds of W are left out in r²SCAN+U, and one of them might lower the mixture.", "In rougher runs, whose k-points may differ, another magnetic order lies only 1.2 meV per W above the one that is given, and has a gap in r²SCAN+U that is about 0.3 eV narrower.", "In its magnetic order, a distortion strains the crystal by up to 0.2% and shifts atoms by up to 0.05 Å, which is averaged out in the structure that is given.", "A U works against bonds between atoms of Mo or W, and favours moments in their place. In this crystal, atoms of Mo or W have moments, and their polyhedra share edges or faces. Not all such neighbours really bond. But if these do, their moments, their couplings and the gap may be false, and a form with shorter bonds may be more stable. An oxide may also seem much more stable than it is: of 36 with such moments, the U lowered the energy above the hull in 28, and by over 100 meV per atom in 11."]}, "run_times": {"this_property": ["Our DFT code, r²SCAN+U single point with density of states, 2 runs (112 atoms, 36 k-points, 160-point k-mesh for the density of states, spin-polarised): 53 to 66 min each on 32 vCPUs (Intel Xeon).", "Of these, the runs added for the analysis of the shells (methods run: r²SCAN+U) used 28 vCPU-hours.", "Of these, the runs added for the analysis of the band edges (methods run: r²SCAN+U) used 35 vCPU-hours.", "A calculation may also rest on runs that weren't added for it."]}}